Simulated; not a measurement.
{"formula": "Sr2Rh3CuZn4", "space_group": "P-4m2", "property": "plasma frequency and Fermi velocity", "method": {"name": "r²SCAN", "program": "The DFT code and BoltzTraP2 26.3.1", "known_error": "In our tests on 28 metals, its plasma frequencies missed the measured ones by 13% in the median and were mostly too high, most of all in the magnets Fe and FeSn, at 1.7 and 2.6 times the measured."}, "notes": ["BoltzTraP2 interpolated the bands from 276 irreducible k-points. The sums over the Fermi surface are at 300 K, without spin–orbit coupling. The plasma frequency is Drude's, unscreened. All electrons are taken to have one mean free path λ, which isn't calculated. Correlations that make electrons heavier are left out."], "structure": {"cell": {"a": 4.23, "c": 10.408}, "sites": [["Sr", "2g", 0, 0.5, 0.2513], ["Rh", "1a", 0, 0, 0], ["Rh", "2g", 0, 0.5, 0.6314], ["Cu", "1b", 0.5, 0.5, 0], ["Zn", "1c", 0.5, 0.5, 0.5], ["Zn", "1d", 0, 0, 0.5], ["Zn", "2g", 0, 0.5, 0.8728]], "relaxed_in": "r²SCAN", "starting_structure": "a calculated one from the Alexandria database"}, "values": {"plasma_frequency_eV": 3.86, "rms_fermi_velocity_1e5_m_per_s": 5.75, "resistivity_times_mean_free_path_1e-16_ohm_m2": 19.6, "lowest_plasma_frequency_eV": 3.5, "highest_plasma_frequency_eV": 4.03, "resistivity_times_mean_free_path_along_best_axis_1e-16_ohm_m2": 18.7, "resistivity_times_mean_free_path_along_worst_axis_1e-16_ohm_m2": 21.7}, "ground_state": {"method": "r²SCAN", "program": "dft", "energy_above_hull_meV_per_atom": 64, "magnetic_order": "none"}, "notes_on_the_results": {"notes": ["The plasma frequency is 4.03 eV in the ab plane and 3.50 along c, with a root mean square of 3.86. On their own k-mesh, these sums have 0.32 states per eV and atom at the Fermi level.", "The resistivity times λ is 18.7 × 10⁻¹⁶ Ω m² in the ab plane and 21.7 along c, with a harmonic mean of 19.6."]}, "run_times": {"this_property": ["r²SCAN single point with band energies (10 atoms, 256 k-points, bands at 50 k-points): 24 s on 4 vCPUs (AMD EPYC).", "r²SCAN single point with band energies, 4 runs (10 atoms, 256 k-points): from 13 s (bands at 126 k-points) to 33 s (bands at 320 k-points) on 16 vCPUs (AMD EPYC), summing to 87 s.", "BoltzTraP2, band interpolation and Boltzmann transport, 3 runs (10 atoms, 5 bands): from 4 s (50 irreducible k-points) to 4 s (276 irreducible k-points) on 4 vCPUs (Intel Xeon), summing to 12 s.", "Together these used 26 vCPU-minutes."]}}